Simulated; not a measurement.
{"formula": "C12H32Br2NiO4S6", "space_group": "P-1", "property": "Bader charges", "method": {"name": "r²SCAN+rVV10, with Bader's analysis of the density", "program": "our DFT code", "known_error": "In our tests on over 100 crystals, our DFT code's and VASP's mean charges of an element differed by 0.01 e in the median, and by about 0.3 e at most, in perchlorates, where our DFT code's match a calculation with all the electrons."}, "notes": ["Sites are numbered by element in the order of the structure's list, and are given only where an element's atoms differ by 0.05 e or more.", "A Bader charge is not an oxidation state: in a salt it's usually smaller, and in an alloy it also counts how the atoms share the space.", "Our own script averages the atoms' charges, and gives any maximum of the density on a bond between two like atoms of a non-metal or metalloid to those atoms.", "The remaining notes are on the crystal's structure and ground state.", "Without a U, the gap in r²SCAN+rVV10 of a compound with moments on an open d shell can be several times too narrow.", "r²SCAN+rVV10 can choose the wrong magnetic order, or give one to a crystal that really has none."], "values": {"mean_charges_e": {"Ni": 0.78, "H": 0.21, "C": -0.1, "O": -1.24, "S": 0.0, "Br": -0.73}, "charges_of_unlike_sites_e": {"H1": 0.09, "H2": 0.59, "H3": 0.09, "H4": 0.09, "H5": 0.08, "H6": 0.09, "H7": 0.59, "H8": 0.09, "H9": 0.07, "H10": 0.09, "H11": 0.07, "H12": 0.09, "H13": 0.62, "H14": 0.57, "H15": 0.1, "H16": 0.1}, "mean_basin_volumes_Å3": {"Ni": 10.2, "H": 4.8, "C": 8.9, "O": 20.0, "S": 20.7, "Br": 39.0}}, "structure": {"cell": {"a": 7.515, "b": 8.846, "c": 9.045, "alpha": 94.29, "beta": 102.78, "gamma": 107.53}, "sites": [["Ni", "1a", 0, 0, 0], ["H", "2i", 0.0631, 0.2999, 0.3399], ["H", "2i", 0.0671, 0.6176, 0.3791], ["H", "2i", 0.1353, 0.5947, 0.851], ["H", "2i", 0.1695, 0.071, 0.482], ["H", "2i", 0.1802, 0.7799, 0.6592], ["H", "2i", 0.168, 0.9101, 0.3519], ["H", "2i", 0.2289, 0.5642, 0.4776], ["H", "2i", 0.2414, 0.4185, 0.2067], ["H", "2i", 0.2738, 0.503, 0.0423], ["H", "2i", 0.2906, 0.7901, 0.9394], ["H", "2i", 0.3543, 0.2717, 0.3533], ["H", "2i", 0.3852, 0.2879, 0.9465], ["H", "2i", 0.3629, 0.7509, 0.3029], ["H", "2i", 0.4334, 0.204, 0.7181], ["H", "2i", 0.4707, 0.1272, 0.3907], ["H", "2i", 0.5256, 0.3821, 0.1344], ["C", "2i", 0.0777, 0.7785, 0.7285], ["C", "2i", 0.1427, 0.7194, 0.8775], ["C", "2i", 0.1671, 0.0337, 0.3634], ["C", "2i", 0.2381, 0.3892, 0.0867], ["C", "2i", 0.3413, 0.1462, 0.3241], ["C", "2i", 0.3823, 0.3067, 0.0667], ["O", "2i", 0.2014, 0.6223, 0.3924], ["O", "2i", 0.4517, 0.8273, 0.2581], ["S", "2i", 0.0067, 0.7316, 0.0174], ["S", "2i", 0.0669, 0.981, 0.7581], ["S", "2i", 0.3369, 0.1087, 0.1219], ["Br", "2i", 0.2472, 0.3895, 0.6536]], "relaxed_in": "r²SCAN+rVV10", "starting_structure": "a measured one from the Crystallography Open Database"}, "ground_state": {"method": "r²SCAN+rVV10", "program": "our DFT code", "energy_above_hull_meV_per_atom": 55, "magnetic_order": "antiferromagnetic"}, "notes_on_the_results": {"notes": ["The remaining notes are on the crystal's structure and ground state.", "The spins lie 7.5 Å or more apart and hardly couple, so they would be paramagnetic at all but the lowest temperatures."]}, "run_times": {"this_property": ["Our DFT code, r²SCAN+rVV10 single point with Bader charges (114 atoms, 45 k-points, spin-polarised): 3.8 min on 16 vCPUs (AMD EPYC)."]}}